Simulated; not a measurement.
{"formula": "ZrTiMoO6", "space_group": "Pc", "property": "piezoelectric response", "method": {"name": "r²SCAN+U (U = 1.4 eV on Ti and 2.7 eV on Mo), from the Berry phases and stresses of strained cells, the Born charges and the vibrations at Γ, at 0 K, with those charges from Berry phases, and with the electronic permittivity in HSE06, in its magnetic order", "program": "dft", "known_error": "In our tests of r²SCAN on three crystals like wurtzite, d₃₃ was 2 to 20% from the measured one, and a soft crystal's coefficients, or those whose electrons' and atoms' parts largely cancel, can be much further off; none of those tests was on a magnet."}, "notes": ["Perturbation theory here doesn't take r²SCAN with spin, so the electronic permittivity, on which k² and g rest in part, is HSE06's. In our tests HSE06's electronic permittivity was 5% below the measured one in MnO, and 7 to 25% below PBEsol+U's in four oxides.", "The coefficients are the independent ones of one domain, in Voigt's notation, with x along a and y in the plane of a and b. e is for a held strain, and d for a free crystal. Both change sign in the inverted crystal.", "The remaining notes are on the crystal's structure and ground state.", "The gap in r²SCAN+U may be too narrow, but a U on Mo or W can also open a gap in a crystal that is really a metal.", "r²SCAN+U can choose the wrong magnetic order, or give one to a crystal that really has none.", "With a U, an order of the d orbitals can distort a crystal far more than it really does."], "values": {"largest_longitudinal_e_C_per_m2": 1.21, "largest_longitudinal_d_pC_per_N": 2.7, "largest_shear_d_pC_per_N": 5.1, "size_of_hydrostatic_d_pC_per_N": 2.9, "largest_longitudinal_g_mV_m_per_N": 6.5, "largest_thickness_coupling_k2_percent": 0.8, "largest_shear_thickness_coupling_k2_percent": 1.2, "largest_clamped_film_e31f_C_per_m2": 0.45, "largest_harvesting_figure_GPa": 0.48, "e_C_per_m2": {"e11": -0.63, "e12": -0.67, "e13": -0.62, "e15": -0.03, "e24": 0.02, "e26": -1.06, "e31": 0.01, "e32": -0.01, "e33": 0.1, "e35": -0.15}, "d_pC_per_N": {"d11": -1.0, "d12": -1.4, "d13": -0.5, "d15": -0.3, "d24": 0.2, "d26": -5.0, "d31": 0.0, "d32": -0.2, "d33": 0.3, "d35": -1.4}, "elastic_constants_GPa": {"C11": 278, "C12": 195, "C13": 164, "C22": 278, "C23": 165, "C33": 440, "C44": 104, "C55": 102, "C66": 209, "C15": -8.2, "C25": 2.2, "C35": -0.9, "C46": -1.1}}, "structure": {"cell": {"a": 4.721, "b": 4.727, "c": 10.459, "beta": 116.15}, "sites": [["Zr", "2a", 0, 0.2488, 0], ["Ti", "2a", 0.3245, 0.2521, 0.3345], ["Mo", "2a", 0.6658, 0.2478, 0.6679], ["O", "2a", 0.0399, 0.0386, 0.8341], ["O", "2a", 0.3046, 0.4444, 0.4929], ["O", "2a", 0.3718, 0.0534, 0.1754], ["O", "2a", 0.6278, 0.4473, 0.8291], ["O", "2a", 0.6852, 0.069, 0.4979], ["O", "2a", 0.979, 0.447, 0.1764]], "relaxed_in": "r²SCAN+U (U = 1.4 eV on Ti and 2.7 eV on Mo)", "starting_structure": "a calculated one from the Alexandria database"}, "ground_state": {"method": "r²SCAN+U", "program": "dft", "energy_above_hull_meV_per_atom": 61, "magnetic_order": "ferromagnetic", "kind_of_order_is_decided_in_this_method": false}, "notes_on_the_results": {"notes": ["The longitudinal e is largest in size along (x, y, z) = (0.66, 0.75, 0.00), at −1.21 C/m². Of that, +0.02 comes from the electrons with the atoms held, and −1.23 from the atoms' shifts.", "A plate's most nearly longitudinal thickness vibration has a coupling k² of up to 0.8%, with the plate's normal along (x, y, z) = (0.60, 0.80, 0.06). Along it, the static permittivity with the cell held is 46.5, and the stiffness against stretching is 433 GPa. A shear thickness vibration's k² is up to 1.2%, with the normal along b. Its motion is along (x, y, z) = (1.00, 0.00, −0.01), with an e of 1.06 C/m² in size and a stiffness at zero field of 209 GPa. The static permittivity along that normal is 49.0.", "In a film that its substrate holds in the plane, the transverse coefficient e₃₁,f, which is the charge on its faces for a stretch in the plane, is up to 0.45 C/m² in size, with the film's normal along (x, y, z) = (0.62, 0.79, 0.00). With that normal, e₃₁,f is +0.45 C/m² for a stretch along (x, y, z) = (0.78, −0.62, −0.08), against +0.05 for one across that. Of the +0.45, −0.03 comes from the electrons with the atoms held, and +0.48 from the atoms' shifts. The harvesting figure e₃₁,f²/ε is up to 0.48 GPa, with the normal along (x, y, z) = (0.62, 0.78, 0.00), where the film's relative permittivity is 47.2.", "In size, the largest longitudinal d is 2.7 pC/N, along (x, y, z) = (0.63, 0.78, 0.00). The largest voltage coefficient g of a plate with electrodes on its faces, which is d over the free crystal's permittivity, both along its normal, is 6.5 mV m/N, along (x, y, z) = (0.65, 0.75, 0.11). The largest shear coefficient of any cut is 5.1 pC/N in size, with the field along b, and the shear in a plane that contains the field. The hydrostatic coefficient, which is the polarisation that an equal pressure on all sides gives, is 2.9 pC/N in size.", "For comparison, the crystal was relaxed again and calculated wholly in PBEsol, with a U of 4.38 eV on Mo. Its volume there is 1.0% smaller. Its gap on the k-mesh is then 1.10 eV. That gives a largest longitudinal e of 1.31 C/m² and d of 3.0 pC/N. That relaxation, and any run in PBEsol with phonons or Berry phases, count in this record's times, but not in its values.", "The remaining notes are on the crystal's structure and ground state.", "The crystal's relaxation began in space group P4_2nm with 18 atoms in the primitive cell, and didn't keep that symmetry.", "The gap depends on the magnetic order: on the k-points of the final runs in r²SCAN+U, an order with opposed spins at +1.4 meV per Mo has a gap about 0.4 eV wider than the given order's."]}, "run_times": {"this_property": ["r²SCAN+U finite-difference Γ-point phonons with their ground state (18 atoms, 120 k-points, spin-polarised): 20 min on 16 vCPUs (Intel Xeon).", "r²SCAN+U single point with Berry-phase polarisation, 64 runs (18 atoms, spin-polarised): from 25 s (196 k-points) to 2.5 min (256 k-points) on 16 vCPUs, summing to 80 min.", "HSE06 single point (18 atoms, 40 k-points, spin-polarised): 4.4 min on 16 vCPUs (Intel Xeon).", "HSE06 DFPT permittivity and Born charges with their ground state (18 atoms, 40 k-points, further k-points of its own for the field's response, spin-polarised): 11 min on 32 vCPUs (Intel Xeon).", "PBEsol+U single point, 2 runs (36 atoms, 24 k-points, spin-polarised): 70 to 82 s each on 4 vCPUs (Intel Xeon).", "PBEsol+U single point (18 atoms, 180 k-points, spin-polarised): 31 s on 16 vCPUs (Intel Xeon).", "PBEsol+U search for the lowest filling of the orbitals (36 atoms, 6 k-points, spin-polarised, light settings): 8.7 min on 4 vCPUs (Intel Xeon).", "PBEsol+U relaxation, 2 runs (36 atoms, spin-polarised): 56 s (90 k-points, 2 steps) and 83 s (24 k-points, 11 steps) on 16 vCPUs (Intel Xeon).", "PBEsol+U single point with band energies, 3 runs (18 atoms, 180 k-points, spin-polarised): from 23 s (bands at 24 k-points) to 56 s (bands at 115 k-points) on 16 vCPUs (Intel Xeon), summing to 1.9 min.", "PBEsol+U DFPT Γ-point phonons, permittivity and Born charges with their ground state (18 atoms, 120 k-points, further k-points of its own for the field's response, spin-polarised): 7.8 min on 16 vCPUs (Intel Xeon).", "PBEsol+U single point with Berry-phase polarisation, 9 runs (18 atoms, 196 k-points, spin-polarised): 17 to 88 s each on 16 vCPUs, summing to 4.8 min.", "Together these used 39 vCPU-hours."]}}